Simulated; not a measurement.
{"material": "I4/mcm Mo₂B(001) on Cmcm CaAg(001)", "family": "joints between two conductors", "design": {"substrate": "CaAg", "film": "Mo2B", "fit": 1}, "method": "One abrupt interface between two stoichiometric slabs in vacuum, at 0 K, with the film strained to the substrate. Indices are on the axes of each space group's standard setting. Each crystal was relaxed beforehand in r²SCAN+rVV10 in VASP. The learned potential PET-MAD ranked its faces and endings, and with D3 chose the arrangement, and but for magnetic metals and some other magnets set the film's thinning and inner displacements and each slab's far face, which DFT holds as they are. r²SCAN+rVV10 in our DFT code (PAW, 480 eV, dipole correction) relaxed up to 6 Å on each side of the interface, and the same atoms of each slab alone, for up to three pairs of endings. The values are those of the pair with the highest work of separation less the cost of its two cuts, which is the potential's less what the bare slabs gain in DFT.", "check_against_measurements": {"summary": "The works were compared with published values for 30 pairs. The 6 pairs of solid elements, whose values rest on estimated surface energies, were 0.27 J/m² off (root mean square), but the 24 of a metal on a carbide, nitride or boride, mostly measured as liquid drops and then raised by 28% (the median by which the solid metals' calculated surface energies exceed their liquids' measured surface tensions), were 1.3 J/m² too high on average, and their differences hardly beat predicting none (1.15 against 1.26 J/m²). The work functions of 41 faces, nearly all of elements, were 0.31 eV off, and 0.11 eV too low on average. Works between other compounds, and the distance, are unchecked. About a fifth of the library was added after this comparison: most of its magnets, ordered alloys and semimetals, every crystal of over 24 atoms, and those with Pr, Nd or a noble gas.", "properties": {"work of separation": {"bar": "missed, with an error in a change of 1.18 J/m², against a bar of 0.45 and 1.44 for predicting no change", "least_change_taken_as_resolved": "1.45 J/m²"}, "contact potential": {"bar": "missed, with an error in a change of 0.41 eV, against a bar of 0.30 and 0.82 for predicting no change", "least_change_taken_as_resolved": "0.45 eV"}}}, "warnings": ["Nothing tests how far the two crystals would react in time, or whether this interface could be grown. Other faces, endings or oxygen contents can give very different values."], "substrate": {"formula": "CaAg", "space_group": "Cmcm", "lattice_lengths_A": [3.979, 11.276, 4.695], "face": "(001)", "cells_in_the_ending": 1, "outer_planes_before_relaxing": "CaAg, CaAg at 2.3 Å", "on_the_relaxed_bare_face": "each element's outermost atom lies at a depth of 0.0 Å for Ca and 0.0 Å for Ag", "bare_work_function_eV": 3.19}, "film": {"formula": "Mo2B", "space_group": "I4/mcm", "lattice_lengths_A": [5.533, 5.533, 4.753], "face": "(001)", "cells_in_the_ending": 1, "outer_planes_before_relaxing": "Mo₄, B₂ at 1.2 Å, Mo₄ at 2.4 Å", "on_the_relaxed_bare_face": "each element's outermost atom lies at a depth of 0.0 Å for Mo and 0.9 Å for B", "note": "The lattice lengths are the unstrained crystal's, and the bare levels the strained film's.", "bare_work_function_eV": 4.99}, "fit": "3 cells of Mo₂B(001) on 4 of CaAg(001), with [1-10] along [100], in 89.7 Å² and 130 atoms; the film is strained by +1.7% and −3.9% in the plane and +1.1% along its normal", "values": {"work_of_separation_J_per_m2": 2.42, "shortest_distance_across_A": 2.79, "contact_potential_eV": 1.8}, "standard_errors": {"work_of_separation_J_per_m2": 0.07, "contact_potential_eV": 0.05, "shortest_distance_across_A": 0.22}, "definitions": {"work_of_separation_J_per_m2": "The energy to part the interface into two relaxed slabs, with the film still strained.", "shortest_distance_across_A": "The shortest distance between an atom of the substrate and one of the film.", "contact_potential_eV": "The film's work function less the substrate's, on the bare faces that join.", "standard_errors": "Rough allowances for tied endings, a field in a slab, charge in r²SCAN's bands or a semimetal's gap on the k-mesh. They aren't statistical, and leave out the method's own error."}, "search": ["the learned potential PET-MAD, with D3's dispersion, relaxed 30 placings of 3 pairs of endings, and has a work of separation of 2.40 J/m² for this one", "CaAg ends, before relaxing and in one cell of its face, in CaAg, CaAg at 2.3 Å", "Mo₂B ends, before relaxing and in one cell of its face, in Mo₄, B₂ at 1.2 Å, Mo₄ at 2.4 Å"], "other_endings": ["in the same DFT with Mo₂B ending in B, Mo₄ at 1.2 Å, B₂ at 2.4 Å (the cut goes through a plane of B₂, and leaves it partly filled, with B), which ranks 0.09 J/m² behind: contact potential +1.89 eV and work of separation 2.28 J/m², with a bare work function of 5.08 eV for Mo₂B and B–Ag nearest across (its joined cell's furthest atom, of Ag, moved 1.45 Å; less sure, for a rearranged joined cell)", "in the same DFT with Mo₂B ending in B₂, Mo₄ at 1.2 Å, B₂ at 2.4 Å, which ranks 0.22 J/m² behind: contact potential +1.94 eV and work of separation 2.25 J/m², with a bare work function of 5.13 eV for Mo₂B and B–Ag nearest across (its joined cell's furthest atom, of Ag, moved 0.75 Å)", "another pair of endings ties with the first, in this ranking or in the potential's alone, so its values could have come first"], "bonding": "shortest distance across 2.79 Å (Mo–Ag, the film's atom first); contacts within 1.17 times their covalent radii and 0.7 Å of both atoms' shortest: Mo–Ag 15.6 per nm² at 2.79–3.41 Å, Mo–Ca 13.4 per nm² at 2.99–3.48 Å", "structure": {"cell_A": [[7.959, 0.0, 0.0], [3.979, 11.276, 0.0], [0.0, 0.0, 35.84]], "symbols": "Ca Ag Ca Ag Ca Ag Ca Ag Ca Ag Ca Ag Ca Ag Ca Ag Ca Ag Ca Ag Ca Ag Ca Ag Ca Ag Ca Ag Ca Ag Ca Ag Ca Ag Ca Ag Ca Ag Ca Ag B B Mo Mo Mo Mo B B Mo Mo Mo Mo B B Mo Mo Mo Mo B B Mo Mo Mo Mo B B Mo Mo Mo Mo B B Mo Mo Mo Mo B B Mo Mo Mo Mo B B Mo Mo Mo Mo B B Mo Mo Mo Mo B B Mo Mo Mo Mo B B Mo Mo Mo Mo B B Mo Mo Mo Mo B B Mo Mo Mo Mo B B Mo Mo Mo Mo B B Mo Mo Mo Mo", "substrate_atoms": 40, "positions_from_the_learned_potential_A": [[1.99, 4.1, 6.97], [1.99, 0.93, 7.0], [3.98, 1.61, 9.24], [3.98, 4.78, 9.22], [1.99, 4.04, 11.54], [1.99, 0.82, 11.54], [3.98, 1.6, 13.85], [3.98, 4.86, 13.88], [1.97, 3.98, 15.97], [2.02, 0.86, 16.19], [3.98, 9.74, 6.97], [3.98, 6.56, 7.0], [5.97, 7.25, 9.24], [5.97, 10.42, 9.22], [3.98, 9.68, 11.54], [3.98, 6.46, 11.54], [5.99, 7.22, 13.97], [6.01, 10.46, 13.84], [3.98, 9.72, 15.98], [3.96, 6.43, 16.51], [5.97, 4.1, 6.97], [5.97, 0.93, 7.0], [7.96, 1.61, 9.24], [7.96, 4.78, 9.22], [5.97, 4.04, 11.54], [5.97, 0.82, 11.54], [7.95, 1.57, 13.81], [7.97, 4.85, 13.84], [5.99, 3.99, 15.97], [5.93, 0.82, 16.19], [7.96, 9.74, 6.97], [7.96, 6.56, 7.0], [9.95, 7.25, 9.24], [9.95, 10.42, 9.22], [7.96, 9.68, 11.54], [7.96, 6.46, 11.54], [9.95, 7.23, 13.95], [9.9, 10.45, 13.84], [7.95, 9.7, 16.15], [8.03, 6.42, 16.32], [8.02, 6.34, 28.87], [4.04, 6.34, 28.87], [6.03, 6.93, 28.17], [2.05, 5.75, 28.17], [8.67, 8.22, 28.15], [7.37, 4.47, 28.15], [4.04, 6.34, 27.0], [8.02, 6.34, 27.0], [10.01, 6.93, 25.8], [6.03, 5.76, 25.8], [8.65, 4.46, 25.79], [7.39, 8.23, 25.79], [8.02, 6.34, 24.59], [4.04, 6.34, 24.58], [6.05, 6.95, 23.38], [9.98, 5.74, 23.38], [8.67, 8.19, 23.38], [7.36, 4.5, 23.39], [4.04, 6.35, 22.33], [8.01, 6.35, 22.02], [10.06, 6.93, 20.98], [5.97, 5.77, 20.96], [8.65, 4.4, 21.0], [7.37, 8.3, 20.98], [8.01, 6.35, 20.03], [4.06, 6.36, 19.54], [6.18, 6.95, 18.55], [9.88, 5.75, 18.63], [8.69, 8.04, 18.64], [7.43, 4.6, 18.66], [4.04, 10.1, 28.87], [8.02, 10.1, 28.87], [10.01, 10.69, 28.17], [6.03, 9.51, 28.17], [0.71, 0.71, 28.15], [3.39, 8.23, 28.15], [8.02, 10.1, 27.0], [4.04, 10.1, 27.0], [6.03, 10.69, 25.8], [10.01, 9.52, 25.8], [4.67, 8.22, 25.79], [7.39, 0.71, 25.79], [4.04, 10.1, 24.59], [8.02, 10.1, 24.58], [10.03, 10.71, 23.39], [6.0, 9.5, 23.38], [0.71, 0.68, 23.39], [3.38, 8.26, 23.39], [8.01, 10.1, 22.31], [4.04, 10.1, 22.03], [6.09, 10.7, 20.97], [9.94, 9.51, 21.0], [4.68, 8.15, 21.0], [7.38, 0.77, 21.0], [4.04, 10.1, 20.05], [8.02, 10.08, 19.47], [10.16, 10.68, 18.66], [5.87, 9.5, 18.66], [0.65, 0.58, 18.64], [3.38, 8.36, 18.66], [4.04, 2.59, 28.87], [8.02, 2.59, 28.87], [2.05, 3.18, 28.17], [6.03, 1.99, 28.17], [4.69, 4.47, 28.15], [3.39, 0.71, 28.15], [8.02, 2.59, 27.0], [4.04, 2.59, 27.0], [6.03, 3.17, 25.8], [2.05, 2.0, 25.8], [4.67, 0.7, 25.79], [3.41, 4.47, 25.79], [4.04, 2.59, 24.59], [8.02, 2.59, 24.58], [2.08, 3.19, 23.39], [6.01, 1.98, 23.39], [4.7, 4.44, 23.39], [3.38, 0.73, 23.39], [8.02, 2.59, 22.3], [4.04, 2.58, 22.04], [6.09, 3.19, 21.0], [2.0, 1.99, 21.0], [4.67, 0.62, 20.99], [3.41, 4.54, 21.01], [4.05, 2.58, 20.05], [8.0, 2.59, 19.5], [2.15, 3.14, 18.73], [5.9, 2.03, 18.67], [4.61, 4.34, 18.66], [3.46, 0.87, 18.6]], "relaxed_positions_A": [[1.99, 4.1, 6.97], [1.99, 0.93, 7.0], [3.98, 1.61, 9.24], [3.98, 4.78, 9.22], [1.99, 4.04, 11.54], [1.99, 0.82, 11.54], [3.99, 1.62, 13.86], [3.98, 4.92, 13.86], [2.04, 4.02, 15.95], [2.0, 0.87, 16.24], [3.98, 9.74, 6.97], [3.98, 6.56, 7.0], [5.97, 7.25, 9.24], [5.97, 10.42, 9.22], [3.98, 9.68, 11.54], [3.98, 6.46, 11.54], [5.99, 7.25, 13.98], [6.03, 10.51, 13.85], [4.0, 9.74, 15.95], [3.96, 6.44, 16.51], [5.97, 4.1, 6.97], [5.97, 0.93, 7.0], [7.96, 1.61, 9.24], [7.96, 4.78, 9.22], [5.97, 4.04, 11.54], [5.97, 0.82, 11.54], [7.97, 1.61, 13.84], [7.99, 4.91, 13.86], [5.99, 4.02, 15.94], [5.96, 0.84, 16.2], [7.96, 9.74, 6.97], [7.96, 6.56, 7.0], [9.95, 7.25, 9.24], [9.95, 10.42, 9.22], [7.96, 9.68, 11.54], [7.96, 6.46, 11.54], [9.96, 7.27, 13.98], [9.9, 10.51, 13.83], [7.97, 9.75, 16.15], [8.03, 6.39, 16.42], [8.01, 6.34, 28.9], [4.03, 6.34, 28.9], [6.02, 6.93, 28.21], [2.04, 5.75, 28.21], [8.66, 8.22, 28.18], [7.36, 4.47, 28.18], [4.03, 6.34, 27.04], [8.01, 6.34, 27.03], [10.0, 6.93, 25.84], [6.02, 5.76, 25.84], [8.64, 4.46, 25.83], [7.38, 8.22, 25.83], [8.01, 6.34, 24.63], [4.03, 6.34, 24.62], [6.05, 6.94, 23.42], [9.96, 5.75, 23.43], [8.65, 8.18, 23.43], [7.36, 4.5, 23.43], [4.03, 6.35, 22.37], [8.0, 6.36, 22.07], [10.05, 6.93, 21.02], [5.96, 5.76, 21.0], [8.64, 4.41, 21.05], [7.38, 8.32, 21.01], [7.99, 6.35, 20.04], [4.03, 6.36, 19.65], [6.08, 6.98, 18.62], [9.92, 5.71, 18.7], [8.67, 8.03, 18.66], [7.44, 4.58, 18.72], [4.03, 10.1, 28.9], [8.01, 10.1, 28.9], [10.0, 10.69, 28.21], [6.02, 9.51, 28.21], [0.7, 0.71, 28.18], [3.38, 8.22, 28.18], [8.01, 10.1, 27.04], [4.03, 10.1, 27.03], [6.02, 10.69, 25.84], [10.0, 9.52, 25.84], [4.66, 8.22, 25.83], [7.38, 0.71, 25.83], [4.03, 10.1, 24.63], [8.01, 10.1, 24.62], [10.03, 10.7, 23.43], [5.98, 9.51, 23.42], [0.7, 0.67, 23.43], [3.38, 8.26, 23.42], [8.01, 10.1, 22.37], [4.04, 10.1, 22.07], [6.09, 10.7, 20.99], [9.93, 9.51, 21.02], [4.68, 8.16, 21.02], [7.36, 0.77, 21.05], [4.03, 10.1, 20.04], [8.03, 10.09, 19.47], [10.15, 10.69, 18.69], [5.92, 9.5, 18.74], [0.6, 0.63, 18.68], [3.33, 8.32, 18.69], [4.03, 2.59, 28.9], [8.01, 2.58, 28.9], [2.04, 3.18, 28.21], [6.02, 1.99, 28.21], [4.68, 4.47, 28.18], [3.38, 0.71, 28.18], [8.01, 2.59, 27.04], [4.03, 2.59, 27.03], [6.02, 3.17, 25.84], [2.04, 2.0, 25.84], [4.66, 0.7, 25.83], [3.4, 4.47, 25.83], [4.03, 2.59, 24.63], [8.01, 2.59, 24.62], [2.07, 3.18, 23.43], [5.99, 1.99, 23.43], [4.67, 4.44, 23.43], [3.39, 0.74, 23.43], [8.01, 2.59, 22.38], [4.04, 2.57, 22.08], [6.07, 3.2, 21.04], [1.99, 1.99, 21.05], [4.67, 0.62, 21.01], [3.4, 4.52, 21.04], [4.04, 2.58, 20.04], [7.98, 2.59, 19.67], [2.08, 3.12, 18.81], [5.95, 2.03, 18.72], [4.55, 4.36, 18.69], [3.54, 0.87, 18.61]], "largest_force_eV_per_A": 0.07}, "run_times": ["structure search with the learned potential PET-MAD and D3 (130 atoms): 265 s on 16 vCPUs (AMD EPYC).", "r²SCAN+rVV10 relaxation of a slab in our DFT code, 6 runs (90 to 130 atoms): 46 to 352 s each on 16 vCPUs (AMD EPYC).", "r²SCAN+rVV10 single point of a slab in our DFT code, 6 runs (90 to 130 atoms): 61 to 265 s each on 16 vCPUs (AMD EPYC, Intel Xeon).", "r²SCAN+rVV10 relaxation of a slab in our DFT code (40 atoms): 120 s on 16 vCPUs (AMD EPYC).", "r²SCAN+rVV10 single point of a slab in our DFT code (40 atoms): 142 s on 16 vCPUs (AMD EPYC)."]}